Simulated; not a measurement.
{"formula": "Co4Be3B", "space_group": "P4/mmm", "property": "magnetic ground state among collinear orders", "method": {"name": "r²SCAN", "program": "dft", "known_error": "On metals of V to Ni other than oxides and halides in our tests, it told rightly whether a magnet has a net moment or is an antiferromagnet in 82 of 96, made strong magnets' net moments 14% too large on average, and gave moments to 13 of 22 that have no magnetic order. Its competing phases and elements may have used any of our builds. Put on one zero, their energies agreed within 0.13 meV per atom in nine of ten, but about one magnetic run in fifty ended in another state."}, "notes": ["The moments are spins alone, and a site's is that within a sphere whose radius is about 0.4 of its atom's shortest bond.", "A label such as Co1 counts that element's sites, in the structure's order.", "r²SCAN puts the magnetic metals Cr, Fe and Co too low in energy beside many of their compounds, so one that has been made can seem unstable, most of all where that element is among its competing phases.", "Plain r²SCAN's moments in the antiferromagnetic metals that we tested were about right where the measured ones are large, but 1 to 2 μB too high where those are about 2 μB or less. Plain r²SCAN also gives moments, small or large, to many metals that have no magnetic order."], "caution": "Some of these results are doubtful; see the notes after them.", "values": {"magnetic_order": "antiferromagnetic", "kind_of_order_is_decided_in_this_method": false, "net_moment_μB_per_formula_unit": 0.0, "site_moments_μB": {"Co1": [0.46, -0.46]}, "list_of_orders": [{"order": "parallel spins", "energy_meV_per_magnetic_atom": 0}, {"order": "the ground state's order (spins opposed in none of the Co1–Co1 pairs at 2.52 Å, all at 2.64 Å and all at 7.66 Å)", "energy_meV_per_magnetic_atom": 1.9}, {"order": "spins opposed in none of the Co1–Co1 pairs at 2.52 Å, none at 2.64 Å and all at 7.66 Å", "energy_meV_per_magnetic_atom": 2.2}, {"order": "spins opposed in none of the Co1–Co1 pairs at 2.52 Å, all at 2.64 Å and none at 7.66 Å", "energy_meV_per_magnetic_atom": 3.7}]}, "structure": {"cell": {"a": 2.522, "c": 10.322}, "sites": [["Co", "2g", 0, 0, 0.1286], ["Co", "2g", 0, 0, 0.3864], ["Be", "1c", 0.5, 0.5, 0], ["Be", "2h", 0.5, 0.5, 0.2558], ["B", "1d", 0.5, 0.5, 0.5]], "relaxed_in": "r²SCAN", "starting_structure": "a calculated one from the Alexandria database"}, "ground_state": {"method": "r²SCAN", "program": "dft", "energy_above_hull_meV_per_atom": 41}, "notes_on_the_results": {"notes": ["By their coarse meshes of k-points, the list's energies can be several meV off.", "The magnetic order is undecided, since the lowest states are too close to rank with confidence. One of them has a net moment of 0.7 μB per formula unit, and the values are for another. Spins are parallel out to 2.52 Å, and opposed in all of the Co1–Co1 pairs at 2.65 Å and in none at 3.57 Å. The spins form alternating (001) layers, 2.6 to 7.7 Å apart. DFT often gives a metal weak moments that the real one lacks, so this one's may not be real.", "This is the lowest state found from 15 collinear starts. The list's distances and energies, per magnetic atom, are from rougher runs with fewer k-points, on the structure relaxed from parallel spins. With the two compared states relaxed and with the full k-points, this state lies 1.8 meV per magnetic atom below parallel spins. The list leaves out further states, from +11.2 up. The atoms that count as magnetic here are half of the Co."]}}